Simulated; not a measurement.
{"formula": "Mg3HfPt2", "space_group": "Pmc2_1", "property": "relaxed structure and formation energy", "method": {"name": "r²SCAN", "program": "our DFT code", "known_error": "On alloys and other crystals with few anions or none in our tests, it missed measured formation enthalpies by 0.05 eV per atom and volumes by 1.5% on average. Its competing phases and elements may have used any of our builds. Put on one zero, their energies agreed within 0.13 meV per atom in nine of ten, but about one magnetic run in fifty ended in another state."}, "notes": ["A learned potential took the relaxation's first steps, and DFT finished it. No distortion of lower symmetry was looked for, except any that an order of spins or orbitals brings, so the crystal may be unstable against one.", "The values with spin–orbit coupling rest on a further run, with no atom moved. All the others leave it out. In our tests on six compounds, our DFT code and VASP differed by 0.01 eV per atom on average in the coupling's effect on the formation energy.", "The hull is built from a list of measured and predicted phases of these elements, in the same method. Most of those were relaxed by a learned potential and then loosely by DFT, which in a few left the potential's cell as it was.", "In our tests the cohesive energies of 22 transition metals missed by 0.4 eV per atom on average, and a compound carries its elements' errors in proportion.", "The states at the Fermi level are averaged over about 0.1 eV.", "A label such as Mg1 counts that element's sites, in the structure's order.", "The formation energy is relative to hcp Mg, hcp Hf and fcc Pt.", "Our list of phases has no other structure of this formula, so none was compared."], "values": {"formation_energy_eV_per_atom": -0.773, "energy_above_hull_meV_per_atom": 47, "cohesive_energy_eV_per_atom": 4.58, "band_gap_eV": 0.0, "states_at_fermi_level_per_eV_per_atom": 0.47, "unenhanced_sommerfeld_coefficient_mJ_per_K2_per_mol_of_atoms": 1.1, "density_g_per_cm3": 9.62, "volume_Å3_per_atom": 18.45, "magnetic_order": "none", "formation_energy_with_spin_orbit_eV_per_atom": -0.757, "band_gap_with_spin_orbit_eV": 0.0, "states_at_fermi_level_with_spin_orbit_per_eV_per_atom": 0.46, "dimensions_of_bonding": 3, "is_polar": true, "nearest_neighbours_Å": {"Mg–Pt": 2.61, "Hf–Pt": 2.69}, "neighbours": {"Mg1": "5 Pt (2 at 2.77, 1 at 2.88 and 2 at 3.11 Å), 8 Mg at 3.03 to 3.50 Å and 2 Hf at 3.51 Å", "Mg2": "4 Pt (2 at 2.61, 1 at 2.62 and 1 at 2.67 Å), 4 Mg (2 at 2.92, 1 at 3.12 and 1 at 3.15 Å) and 4 Hf (2 at 3.15 and 2 at 3.32 Å) [distorted cuboctahedron]", "Mg3": "4 Pt (1 at 2.67, 1 at 2.70 and 2 at 2.80 Å), 6 Mg (2 at 2.92, 2 at 3.03 and 2 at 3.27 Å) and 2 Hf at 3.16 and 3.28 Å [distorted cuboctahedron]", "Hf": "5 Pt (1 at 2.69, 2 at 2.77 and 2 at 2.94 Å), 6 Mg at 3.15 to 3.32 Å and 2 Hf at 3.47 Å", "Pt1": "5 Mg at 2.62 to 2.88 Å and 4 Hf (2 at 2.77 and 2 at 2.94 Å)", "Pt2": "8 Mg (6 at 2.61 to 2.77 and 2 at 3.11 Å) and 1 Hf at 2.69 Å"}, "shortest_distances_of_other_pairs_Å": {"Pt–Pt": 3.64}, "lowest_mixture_of_other_formulas": [{"formula": "Mg3Pt", "space_group": "P6_3cm", "share_of_atoms": 0.667, "formation_energy_eV_per_atom": -0.62, "structure_is_from": "the Materials Project"}, {"formula": "HfPt", "space_group": "Cmcm", "share_of_atoms": 0.333, "formation_energy_eV_per_atom": -1.221, "structure_is_from": "the Materials Project"}], "energy_above_that_mixture_meV_per_atom": 47}, "structure": {"cell": {"a": 4.195, "b": 8.179, "c": 6.452}, "sites": [["Mg", "2a", 0, 0.0832, 0], ["Mg", "2a", 0, 0.2943, 0.4024], ["Mg", "2b", 0.5, 0.1866, 0.6864], ["Hf", "2b", 0.5, 0.4218, 0.0755], ["Pt", "2a", 0, 0.3966, 0.796], ["Pt", "2b", 0.5, 0.1329, 0.2735]], "relaxed_in": "r²SCAN", "before_relaxation": {"source": "a calculated one from the Alexandria database", "space_group": "Pmc2_1", "cell": {"a": 4.259, "b": 8.211, "c": 6.43}, "sites": [["Mg", "2a", 0, 0.0835, 0], ["Mg", "2a", 0, 0.2927, 0.4022], ["Mg", "2b", 0.5, 0.189, 0.6892], ["Hf", "2b", 0.5, 0.4231, 0.0777], ["Pt", "2a", 0, 0.3971, 0.7996], ["Pt", "2b", 0.5, 0.1322, 0.2728]]}}, "notes_on_the_results": {"notes": ["No lower state came from starting with parallel or opposed spins."]}, "run_times": {"relaxation_and_ground_state": ["The learned potential PET-MAD, first guess at the structure, which DFT may not use (12 atoms): 15 s on 4 vCPUs (AMD EPYC).", "Our DFT code, r²SCAN single point, 8 runs (12 atoms): from 23 s (144 k-points, light settings) to 64 s (400 k-points) on 4 vCPUs (Intel Xeon), summing to 5.2 min.", "Our DFT code, r²SCAN single point, 5 runs (spin-polarised, light settings): from 17 s (12 atoms, 144 k-points) to 53 s (24 atoms, 72 k-points) on 16 vCPUs, summing to 2.5 min.", "Our DFT code, r²SCAN relaxation (12 atoms, 200 k-points, 7 steps): 17 s on 16 vCPUs (AMD EPYC).", "Our DFT code, r²SCAN single point with band energies (12 atoms, 200 k-points, bands at 198 k-points): 33 s on 16 vCPUs (Intel Xeon).", "Our DFT code, r²SCAN single point with density of states (12 atoms, 108 k-points, 864-point k-mesh for the density of states): 13 s on 16 vCPUs (AMD EPYC).", "Our DFT code, r²SCAN+SOC single point with density of states (12 atoms, 108 k-points, 864-point k-mesh for the density of states): 45 s on 16 vCPUs (AMD EPYC).", "Together these used 91 vCPU-minutes."]}}